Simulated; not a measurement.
{"formula": "HoRh3B", "space_group": "Pm-3m", "property": "optical response and colour of a metal", "method": {"name": "r²SCAN", "program": "our DFT code", "known_error": "In our tests on 21 metals, its reflectance near 633 nm missed the measured one by 4 percentage points in the median, but by 19 to 28 in copper, TiN and AuAl₂, and in an earlier test by 38 in VN."}, "notes": ["The spectrum is that of independent particles, without local fields or spin–orbit coupling. The free electrons' damping isn't calculated, but taken as 0.1 eV. The transitions between bands are smeared by 0.1 eV, and their lifetimes, which would smooth peaks and dips, are left out.", "A reflectance is a flat surface's at normal incidence, and the colour is that of its mirror reflection in daylight. They and ε are means over polarisations. The film is free-standing and has that mean ε, and the sunlight is AM1.5G. The sphere is far smaller than the wavelength, and a value for a range is a mean over photon energy.", "These are the figures of the magnetic order that is given, and can change much with that order. The plasma energy and colour can be far off if the moments are false. The 4f electrons of Ho are held in the core, so every transition from or to them is missing.", "The lowest plasmon is taken as the first energy at which ε₁ rises through zero with an ε₂ under 2, or under 5 if that zero is sharp. The strongest peak of energy loss can lie far higher. Over 8 eV ε₁ often grazes zero, so the plasmon can be many eV wide, and another zero could have counted. Its energy hasn't been tested against measurement.", "The remaining notes are on the crystal's structure and ground state.", "Ho is calculated as trivalent, with its 4f electrons held in the core, so their moment and levels are left out. Its PAW file is pslibrary's, regenerated with an added f projector that was set by agreement with VASP."], "caution": "The crystal's structure or ground state is in some doubt; see the notes after the results.", "values": {"unscreened_plasma_energy_of_free_electrons_eV": 3.67, "lowest_plasmon_eV": 13.64, "interband_onset_eV": null, "reflectance_percent": {"450 nm": 63, "550 nm": 53, "633 nm": 54, "650 nm": 54}, "permittivity_at_633_nm": {"ε1": 14, "ε2": 27}, "interband_ε2": {"0.5 eV": 18, "0.75 eV": 13, "1 eV": 12, "1.25 eV": 17, "1.5 eV": 15, "2 eV": 27, "3 eV": 14, "5 eV": 11}, "colour_CIELAB": {"L*": 78, "a*": 3, "b*": -7, "C*": 8}, "sunlight_absorbed_by_an_opaque_piece_percent": 48, "daylight_through_a_10_nm_film_percent": 16, "absorption_of_a_small_sphere_in_water_um2_per_um3": {"400 to 700 nm": 10, "700 to 1350 nm": 3.5}, "mean_interband_ε2_from_800_to_2500_nm": 14}, "structure": {"cell": {"a": 4.159}, "sites": [["Ho", "1a", 0, 0, 0], ["Rh", "3c", 0, 0.5, 0.5], ["B", "1b", 0.5, 0.5, 0.5]], "relaxed_in": "r²SCAN", "starting_structure": "a measured one from the Crystallography Open Database"}, "ground_state": {"method": "r²SCAN", "program": "our DFT code", "energy_above_hull_meV_per_atom": 0, "magnetic_order_without_4f_moments": "ferromagnetic", "kind_of_order_is_decided_in_this_method": false}, "notes_on_the_results": {"notes": ["The mean ε₁ first rises through zero at 0.75 eV, but with an ε₂ of 16 that is too damped to count as a plasmon. The lowest zero that is sharp, or has little loss, is the plasmon at 13.64 eV.", "Up to 8 eV, the mean ε₂ of the transitions between bands has local peaks of 32 at 2.6 eV, 11 at 4.8 eV and 10 at 5.7 eV. It is already over 1 at 0.3 eV, the lowest energy that is looked at, so no onset is given. A clear window, in which it stays under 1 just above the plasmon, is looked for only where the plasmon lies under 5 eV.", "Between 0.5 and 5 eV, a small sphere of it in water absorbs with its most prominent peak at 3.88 eV, where its cross-section for each volume is 42 μm² per μm³ and ε is −0.05 + 8.6i. The sphere's plasmon needs ε₁ near −3.5 and a small ε₂.", "The remaining notes are on the crystal's structure and ground state.", "The magnetic order is undecided, since the lowest states are too close to rank with confidence. DFT often gives a metal weak moments, outside its 4f shells, that the real one lacks, so this one's may not be real."]}, "run_times": {"this_property": ["Our DFT code, r²SCAN single point with independent-particle optics (5 atoms, 1,372 k-points, 43 empty bands, spin-polarised): 2.2 min on 4 vCPUs (AMD EPYC)."]}}